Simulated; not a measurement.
{"formula": "Cu2ZnSiSe3S", "space_group": "Cm", "property": "piezoelectric response", "method": {"name": "r²SCAN, from the Berry phases and stresses of strained cells, the Born charges and the vibrations at Γ, at 0 K", "program": "dft", "known_error": "In our tests of r²SCAN on three crystals like wurtzite, d₃₃ was 2 to 20% from the measured one, and a soft crystal's coefficients, or those whose electrons' and atoms' parts largely cancel, can be much further off."}, "notes": ["The coefficients are the independent ones of one domain, in Voigt's notation, with x along a and y in the plane of a and b. e is for a held strain, and d for a free crystal.", "The remaining notes are on the crystal's structure and ground state.", "r²SCAN puts Cu's and Ag's filled d levels too high, so such a compound's gap is typically 0.6 to 1.1 eV too narrow, and can close."], "caution": "Some of these results are doubtful; see the notes after them.", "values": {"largest_longitudinal_e_C_per_m2": 0.09, "largest_longitudinal_d_pC_per_N": 0.8, "largest_shear_d_pC_per_N": 1.3, "size_of_hydrostatic_d_pC_per_N": 0.8, "largest_longitudinal_g_mV_m_per_N": 8.6, "largest_thickness_coupling_k2_percent": 0.1, "largest_shear_thickness_coupling_k2_percent": 0.1, "largest_clamped_film_e31f_C_per_m2": 0.06, "largest_harvesting_figure_GPa": 0.0, "e_C_per_m2": {"e11": -0.01, "e12": 0.03, "e13": 0.02, "e15": -0.02, "e24": 0.05, "e26": 0.01, "e31": 0.04, "e32": 0.06, "e33": 0.07, "e35": 0.0}, "d_pC_per_N": {"d11": -0.2, "d12": 0.2, "d13": 0.2, "d15": -0.4, "d24": 1.2, "d26": 0.4, "d31": -0.1, "d32": 0.2, "d33": 0.7, "d35": 0.0}, "elastic_constants_GPa": {"C11": 124, "C12": 38.8, "C13": 61.7, "C22": 131, "C23": 61.8, "C33": 103, "C44": 44.0, "C55": 45.8, "C66": 21.0, "C15": -0.4, "C25": -0.5, "C35": -0.7, "C46": -0.6}}, "structure": {"cell": {"a": 7.674, "b": 7.729, "c": 6.656, "beta": 124.82}, "sites": [["Cu", "4b", 0, 0.235, 0], ["Zn", "2a", 0.4854, 0, 0.4802], ["Si", "2a", 0.9984, 0, 0.4817], ["Se", "2a", 0.6321, 0, 0.2303], ["Se", "4b", 0.1197, 0.2372, 0.736], ["S", "2a", 0.1079, 0, 0.2447]], "relaxed_in": "r²SCAN", "starting_structure": "a calculated one from the Open Quantum Materials Database"}, "ground_state": {"method": "r²SCAN", "program": "dft", "energy_above_hull_meV_per_atom": 10, "magnetic_order": "none"}, "notes_on_the_results": {"notes": ["The longitudinal e is largest in size along (x, y, z) = (0.11, 0.64, 0.76), at +0.09 C/m². Of that, −0.51 comes from the electrons with the atoms held, and +0.60 from the atoms' shifts.", "A plate's most nearly longitudinal thickness vibration has a coupling k² of up to 0.1%, with the plate's normal along (x, y, z) = (0.10, 0.51, 0.85). Along it, the static permittivity with the cell held is 9.9, and the stiffness against stretching is 123 GPa. A shear thickness vibration's k² is up to 0.1%, with the normal along b. Its motion is along (x, y, z) = (−0.03, 0.00, 1.00), with an e of 0.05 C/m² in size and a stiffness at zero field of 44.0 GPa. The static permittivity along that normal is 10.6.", "In a film that its substrate holds in the plane, the transverse coefficient e₃₁,f, which is the charge on its faces for a stretch in the plane, is up to 0.06 C/m² in size, with the film's normal along (x, y, z) = (0.83, 0.00, 0.56). With that normal, e₃₁,f is +0.06 C/m² for a stretch along (x, y, z) = (−0.56, 0.00, 0.83), against +0.05 for one across that. Of the +0.06, −0.62 comes from the electrons with the atoms held, and +0.68 from the atoms' shifts. The harvesting figure e₃₁,f²/ε is under 0.1 GPa.", "In size, the largest longitudinal d is 0.8 pC/N, along (x, y, z) = (0.12, 0.63, 0.76). The largest voltage coefficient g of a plate with electrodes on its faces, which is d over the free crystal's permittivity, both along its normal, is 8.6 mV m/N, along (x, y, z) = (0.11, 0.59, 0.80). The largest shear coefficient of any cut is 1.3 pC/N in size, with the field along b, and the shear in a plane that contains the field. The hydrostatic coefficient, which is the polarisation that an equal pressure on all sides gives, is 0.8 pC/N in size.", "No total e here reaches 0.1 C/m², and two programs' values can differ by 0.02 C/m², so e and the figures that follow from it are rough."]}, "run_times": {"this_property": ["r²SCAN DFPT Γ-point phonons, permittivity and Born charges with their ground state (8 atoms, 128 k-points, 432-point k-mesh for the density and further k-points of its own for the field's response): 1.8 min on 16 vCPUs (AMD EPYC).", "r²SCAN single point with Berry-phase polarisation, 9 runs (8 atoms, 180 k-points): 28 to 76 s each on 4 vCPUs (AMD EPYC), summing to 6.3 min.", "Together these used 53 vCPU-minutes."]}}